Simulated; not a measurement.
{"formula": "Mg4N2S", "space_group": "Cmcm", "property": "band gap under pressure", "method": {"name": "r²SCAN, from cells of slightly less and more volume with the shape and atoms relaxed, at 0 K", "program": "dft", "known_error": "In our tests of r²SCAN on nine mostly stiff crystals without moments, the gap's dE/d ln V was on average 1.0 eV from the measured one and its dE/dP 7 meV per GPa, though a soft crystal's error per GPa can be many times that."}, "notes": ["The remaining notes are on the crystal's structure and ground state.", "The gap in r²SCAN is typically 20 to 30% too narrow, by our tests."], "structure": {"cell": {"a": 3.268, "b": 10.773, "c": 10.532}, "sites": [["Mg", "4a", 0, 0, 0], ["Mg", "4c", 0, 0.4393, 0.25], ["Mg", "8f", 0, 0.2591, 0.5992], ["N", "8f", 0, 0.3661, 0.0694], ["S", "4c", 0, 0.1123, 0.25]], "relaxed_in": "r²SCAN", "starting_structure": "a calculated one from the Alexandria database"}, "values": {"gap_slope_with_pressure_meV_per_GPa": 44.4, "gap_slope_with_log_volume_eV": -4.58, "least_direct_gap_slope_with_log_volume_eV": -4.63, "hydrostatic_bulk_modulus_GPa": 103}, "ground_state": {"method": "r²SCAN", "program": "dft", "energy_above_hull_meV_per_atom": 103, "band_gap_eV": 2.0, "magnetic_order": "none"}, "notes_on_the_results": {"notes": ["With 2% less and more volume (steps of 0.02 in ln V), and the shape and atoms relaxed, the pressure changes by +2.15 and −1.98 GPa, which is a bulk modulus of 103 GPa. Each 1% of volume changes a by 0.33%, b by 0.31% and c by 0.36%.", "The r²SCAN gap changes by +92 meV when squeezed and by −91 meV when stretched, so dE/d ln V is −4.58 eV and dE/dP is 44.4 meV per GPa.", "The least direct gap changes by +93 meV when squeezed and by −93 meV when stretched, so its dE/d ln V is −4.63 eV and its dE/dP is 45.0 meV per GPa."]}, "run_times": {"this_property": ["r²SCAN relaxation in a fixed cell, 6 runs (14 atoms, 216 k-points): from 10 s (2 steps) to 16 s (3 steps) on 16 vCPUs, summing to 85 s.", "r²SCAN single point with band energies, 3 runs (14 atoms, 80 k-points, bands at 28 k-points): 9 to 12 s each on 4 vCPUs (Intel Xeon), summing to 33 s.", "Together these used 25 vCPU-minutes."]}}